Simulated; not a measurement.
{"formula": "FeOCl", "space_group": "Pmmn", "property": "how the gap and the moments change with volume and pressure", "method": {"name": "a calculation under pressure, starting from the crystal as relaxed in LAK", "program": "VASP 6.6.1", "run_in": "LAK", "as_run": ["VASP calculated the response to pressure, in LAK."], "in_general": "The crystal is held at 2% less and more volume, or 1% if its gap is narrow, with its shape and atoms relaxed, in the ground state's own method and magnetic order. The gap is that method's own, and not a hybrid's. No slope counts where the two sides differ widely, as when another band edge or spin state takes over. Our DFT code or VASP gives each cell's forces, stress, moments and levels. Our DFT code relaxes the atoms, and our own scripts do so for VASP, whose stress they correct for its cutoff. They also choose the cells and take differences."}, "notes": ["These calculations were built for searches that have targets. A number that is said to meet or count for no target, or not to be judged, is one that we don't rely on."], "structure": {"origin_choice": 2, "cell": {"a": 3.362, "b": 3.753, "c": 7.938}, "sites": [["Fe", "2a", 0.25, 0.25, 0.1171], ["O", "2b", 0.25, 0.75, 0.0465], ["Cl", "2b", 0.25, 0.75, 0.669]], "relaxed_in": "LAK", "starting_structure": "a measured one from the Crystallography Open Database"}, "values": {"gap's_slope_with_the_logarithm_of_the_volume_in_eV": 0.57, "gap's_slope_with_pressure_in_meV_per_GPa": null, "least_direct_gap's_slope_with_the_logarithm_of_the_volume_in_eV": 0.53, "growth_of_the_moments_for_1%_more_volume_in_%": 0.04, "bulk_modulus_under_hydrostatic_pressure_in_GPa": null}, "notes_on_the_results": {"notes": ["VASP calculated the response to pressure, in LAK.", "Under pressure: with 2% less and more volume (steps of 0.02 in ln V), and the shape and atoms relaxed, in the same magnetic order, the pressure changes by +0.68 and −0.58 GPa, which is a bulk modulus of 31.5 GPa. Each 1% of volume changes a by 0.08%, b by 0.07% and c by 0.85%. Since layers, chains and molecules are too easily squeezed without dispersion forces, that modulus can't be trusted, and nor can a slope per GPa, so neither counts for a target.", "The LAK gap changes by −15 meV when squeezed and by +8 meV when stretched, so dE/d ln V is 0.57 eV and dE/dP is −18.0 meV per GPa.", "The least direct gap changes by −14 meV when squeezed and by +7 meV when stretched, so its dE/d ln V is 0.53 eV and its dE/dP is −16.8 meV per GPa.", "The integral of the spin density's size, which is 1.46 μB per atom, changes by −0.10% when squeezed and by +0.08% when stretched, so d ln m/d ln V is 0.04."]}, "run_times": {"this_calculation": ["The learned potential PET-OMat, finite-difference Hessian to precondition DFT's relaxation, 9 runs (12 atoms): 7 to 8 s each on 4 vCPUs (AMD EPYC), summing to 68 s.", "VASP, LAK relaxation in a fixed cell, 9 runs (12 atoms, 224 k-points, spin-polarised): from 9.5 min (2 steps) to 22 min (3 steps) on 32 vCPUs, summing to 2.4 h.", "VASP, LAK single point with band energies, 3 runs (12 atoms, 224 k-points, spin-polarised): from 14 min to 23 min (both of those: bands at 71 k-points) on 16 vCPUs (AMD EPYC), summing to 57 min.", "Together these used 92 vCPU-hours."]}}